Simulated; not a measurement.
{"material": "amorphous Zn₆₉In₁₆Mg₁₅ oxide", "family": "amorphous oxide semiconductors", "design": {"base": "Zn", "second": "In", "second_percent": 16, "third": "Mg", "third_percent": 15, "fourth": null, "fourth_percent": 0}, "nominal_atomic_percent": {"In": 7.69, "Mg": 7.21, "O": 51.92, "Zn": 33.17}, "method": "One cell of this glass, which learned potentials quenched from the melt and DFT then relaxed. One cell's values scatter about the glass's. Springs kept the hot anions from pairing. So fast a quench leaves more disorder than a real glass has, and the composition may really crystallise or unmix. VASP then calculated the cells in r²SCAN+rVV10 at one k-point, without spin. A cell counts as relaxed if no force is over 0.15 eV/Å. A learned potential proposes how the ions follow a strain or a field, and directions in which it slides are pinned. That can leave one cell's modulus a fifth too high. The moduli are Voigt's averages, an upper bound. Neighbours are counted within 1.32 times the cation's usual distance to its three nearest anions, and their means are over the cations. The mean bond length averages each kind of bond's median. The formation energy is from the elements' crystals and molecules, whose runs had their own cutoff and k-meshes, with no correction. The electrons' responses are plain r²SCAN's. The spectrum is of independent electrons on a finer mesh, with the empty bands raised by HSE06's shift. Tauc's line is fitted where α is 30,000 to 200,000 per cm, and no gap is given where it ends well below the cells' lowest transitions. The index is at 633 nm, from ε∞ in a finite field, with that spectrum's dispersion.", "check_against_measurements": {"summary": "Against measurements on dense films and bulk glasses of oxides and oxynitrides, this method's mean error, and its root-mean-square error in a change, were: density 1% low and 5% (45 cases); Young's modulus 18% low and 21% (29 cases); index 1% high and 3% (34 cases); dielectric constant κ 3% low and 37% (76 cases); Tauc gap 13% low and 23% (31 cases, and 1 with no value). Over amorphous materials of all sorts, they were 1% high and 2% for 50 bond lengths, and 1% high and 13% for 53 coordination numbers. No formation energy or thermal conductivity was compared.", "properties": {"density": {"bar": "met", "least_change_taken_as_resolved": "12%"}, "Young's modulus": {"bar": "missed, with an error in a change of 21% (23% among films), against a bar of 11% and 64% for predicting no change", "least_change_taken_as_resolved": "26%"}, "refractive index": {"bar": "missed, with an error in a change of 4.1% among films, against a bar of 3.5% and 19% for predicting no change", "least_change_taken_as_resolved": "7%"}, "dielectric constant κ": {"bar": "missed, with an error in a change of 37% (45% among films), against a bar of 15% and 90% for predicting no change", "least_change_taken_as_resolved": "57%"}, "mean bond length": {"bar": "missed, with an error in a change of 2.7% among films, against a bar of 2% and 22% for predicting no change", "least_change_taken_as_resolved": "4%"}, "mean coordination number": {"bar": "missed, with an error in a change of 13% (15% among films), against a bar of 10% and 69% for predicting no change", "least_change_taken_as_resolved": "17%"}}}, "atoms_in_the_cell": {"In": 8, "Mg": 7, "O": 53, "Zn": 34}, "density_g_per_cm3": 5.471, "youngs_modulus_gpa": 92.439, "mean_coordination": 4.347, "mean_bond_length_angstrom": 2.023, "formation_energy_ev_per_atom": -1.739, "bulk_modulus_gpa": 100.441, "shear_modulus_gpa": 34.323, "failures": [], "structure_from_the_learned_potential": {"cubic_cell_side_angstrom": 10.832, "positions_angstrom": {"In": [[10.796, 7.091, 10.232], [7.605, 8.314, 3.068], [7.772, 7.478, 8.252], [9.619, 6.006, 4.653], [2.132, 9.736, 8.032], [1.732, 8.653, 5.091], [9.126, 2.045, 0.776], [0.433, 10.185, 10.562]], "Mg": [[4.825, 3.144, 4.065], [0.283, 4.312, 0.016], [0.848, 6.482, 7.595], [8.454, 4.302, 9.538], [4.146, 6.981, 7.496], [2.72, 4.575, 9.444], [5.455, 9.839, 8.6]], "O": [[4.64, 1.441, 10.48], [3.599, 2.49, 5.461], [0.47, 2.191, 7.031], [9.508, 3.966, 4.879], [0.641, 9.995, 6.466], [0.394, 1.369, 4.006], [1.564, 6.907, 1.156], [3.455, 3.259, 8.163], [4.719, 6.767, 0.774], [7.687, 0.448, 0.556], [2.418, 7.838, 7.068], [0.717, 9.422, 3.348], [8.713, 1.318, 5.874], [6.377, 3.268, 5.614], [7.147, 5.232, 2.525], [5.813, 7.901, 4.128], [2.736, 0.91, 1.754], [1.515, 8.58, 9.718], [3.149, 10.196, 4.643], [10.041, 2.94, 9.864], [7.377, 3.196, 10.796], [5.814, 0.198, 4.825], [10.055, 8.672, 0.602], [7.387, 7.879, 1.082], [3.908, 10.809, 7.664], [5.418, 9.994, 1.994], [3.767, 6.196, 9.221], [4.967, 5.576, 6.343], [10.667, 3.272, 1.644], [8.189, 9.305, 6.6], [1.736, 0.615, 9.386], [8.4, 3.849, 7.584], [1.151, 4.765, 6.633], [9.913, 10.751, 9.049], [7.02, 5.699, 9.005], [5.315, 2.406, 2.347], [2.788, 7.033, 4.235], [0.126, 7.228, 5.69], [4.08, 4.891, 3.273], [1.0, 5.494, 9.352], [6.683, 0.864, 8.293], [7.269, 9.139, 9.42], [5.691, 8.161, 7.501], [2.372, 3.55, 0.297], [7.952, 6.558, 5.99], [0.786, 5.105, 3.551], [9.352, 7.127, 2.952], [10.669, 0.605, 1.24], [4.29, 9.24, 10.228], [9.48, 5.542, 10.818], [8.044, 2.134, 2.744], [9.906, 7.435, 8.29], [8.303, 10.196, 3.439]], "Zn": [[6.536, 1.536, 10.155], [1.283, 2.047, 1.165], [8.236, 10.509, 8.283], [2.129, 3.038, 6.627], [0.04, 1.607, 8.802], [5.652, 8.545, 0.594], [3.028, 7.535, 10.594], [6.654, 8.091, 5.866], [5.506, 6.05, 9.983], [10.157, 3.749, 6.768], [8.054, 2.708, 4.554], [10.654, 0.843, 5.81], [4.809, 9.667, 3.792], [10.103, 10.793, 3.035], [3.478, 1.485, 8.949], [7.449, 2.196, 7.158], [4.012, 10.701, 0.696], [4.68, 3.682, 6.737], [0.05, 3.291, 3.549], [7.036, 4.975, 6.594], [4.558, 6.334, 4.612], [3.892, 2.618, 1.091], [0.246, 7.942, 2.225], [6.717, 0.652, 2.379], [1.972, 0.293, 3.403], [4.213, 0.627, 5.852], [6.86, 3.464, 1.822], [10.03, 8.692, 6.74], [2.351, 5.764, 2.513], [8.304, 9.482, 0.205], [1.705, 5.693, 5.113], [5.39, 5.745, 2.16], [7.623, 10.688, 5.259], [8.418, 6.116, 1.39]]}}, "structure_relaxed_by_dft": {"cubic_cell_side_angstrom": 10.808, "positions_angstrom": {"In": [[10.775, 7.074, 10.204], [7.59, 8.301, 3.051], [7.75, 7.455, 8.222], [9.584, 6.005, 4.65], [2.145, 9.716, 8.017], [1.731, 8.63, 5.078], [9.1, 2.036, 0.778], [0.436, 10.16, 10.539]], "Mg": [[4.811, 3.14, 4.066], [0.278, 4.303, 0.015], [0.85, 6.472, 7.565], [8.425, 4.299, 9.518], [4.139, 6.958, 7.483], [2.714, 4.566, 9.431], [5.444, 9.821, 8.575]], "O": [[4.629, 1.453, 10.469], [3.586, 2.48, 5.449], [0.465, 2.182, 7.017], [9.482, 3.97, 4.874], [0.657, 9.977, 6.451], [0.403, 1.375, 3.997], [1.552, 6.889, 1.136], [3.443, 3.256, 8.155], [4.7, 6.756, 0.787], [7.665, 0.443, 0.561], [2.42, 7.817, 7.049], [0.719, 9.408, 3.343], [8.697, 1.321, 5.869], [6.354, 3.252, 5.595], [7.152, 5.222, 2.567], [5.802, 7.864, 4.099], [2.728, 0.904, 1.743], [1.505, 8.559, 9.682], [3.148, 10.165, 4.643], [10.005, 2.931, 9.837], [7.354, 3.201, 10.784], [5.809, 0.188, 4.772], [10.034, 8.652, 0.602], [7.369, 7.84, 1.077], [3.91, 10.794, 7.646], [5.404, 9.957, 1.975], [3.757, 6.179, 9.204], [4.96, 5.556, 6.334], [10.63, 3.272, 1.637], [8.17, 9.283, 6.59], [1.736, 0.617, 9.372], [8.374, 3.852, 7.569], [1.152, 4.756, 6.607], [9.903, 10.701, 9.012], [7.004, 5.684, 8.986], [5.312, 2.386, 2.361], [2.786, 7.029, 4.201], [0.128, 7.217, 5.677], [4.075, 4.869, 3.26], [0.99, 5.466, 9.315], [6.656, 0.857, 8.275], [7.237, 9.105, 9.407], [5.665, 8.155, 7.475], [2.373, 3.58, 0.334], [7.93, 6.557, 5.984], [0.786, 5.1, 3.524], [9.331, 7.117, 2.948], [10.647, 0.604, 1.231], [4.266, 9.225, 10.185], [9.46, 5.528, 10.785], [8.041, 2.121, 2.739], [9.88, 7.413, 8.271], [8.287, 10.175, 3.431]], "Zn": [[6.518, 1.537, 10.138], [1.279, 2.052, 1.178], [8.211, 10.48, 8.277], [2.118, 3.022, 6.604], [0.036, 1.6, 8.783], [5.646, 8.529, 0.564], [3.017, 7.52, 10.568], [6.619, 8.088, 5.841], [5.493, 6.031, 9.974], [10.134, 3.742, 6.758], [8.041, 2.709, 4.541], [10.63, 0.833, 5.799], [4.777, 9.619, 3.763], [10.079, 10.778, 3.026], [3.476, 1.484, 8.935], [7.437, 2.194, 7.154], [3.998, 10.677, 0.687], [4.664, 3.663, 6.734], [0.044, 3.291, 3.544], [7.011, 4.964, 6.557], [4.535, 6.308, 4.607], [3.891, 2.618, 1.102], [0.249, 7.92, 2.227], [6.68, 0.653, 2.399], [1.974, 0.291, 3.396], [4.226, 0.62, 5.832], [6.849, 3.465, 1.84], [10.018, 8.687, 6.74], [2.353, 5.722, 2.472], [8.287, 9.456, 0.209], [1.706, 5.683, 5.083], [5.404, 5.762, 2.177], [7.611, 10.671, 5.253], [8.411, 6.089, 1.393]]}}, "run_times": ["melt and quench on the learned potential PET-MAD-S 1.6 (with VASP's single points, to correct its pressure), 6 runs (100 to 104 atoms): 2,836 to 5,790 s each on 16 vCPUs (AMD EPYC).", "r²SCAN+rVV10 relaxation in VASP, 6 runs (100 to 104 atoms): 881 to 1,688 s each on 16 vCPUs (AMD EPYC).", "r²SCAN response to a field in VASP, 4 runs (100 to 104 atoms): 1,581 to 3,128 s each on 16 vCPUs (AMD EPYC, Intel Xeon).", "r²SCAN+rVV10 force constants in VASP, 4 runs (100 to 104 atoms): 1,539 to 2,144 s each on 16 vCPUs (AMD EPYC, Intel Xeon).", "r²SCAN+rVV10 elastic constants in VASP, 6 runs (100 to 104 atoms): 3,055 to 3,998 s each on 16 vCPUs (AMD EPYC).", "HSE06 levels in VASP, 4 runs (100 to 104 atoms): 282 to 519 s each on 16 vCPUs (AMD EPYC).", "r²SCAN optical spectrum in VASP, 4 runs (100 to 104 atoms): 2,471 to 4,031 s each on 16 vCPUs (AMD EPYC)."]}